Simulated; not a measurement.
{"series": "on α-cristobalite SiO₂(101) with 4.9 single silanols per nm²: first AlBr₃ monomer binds at O–H and loses Br as HBr; and in this step HY replaces the grafted group's Br with Y, releasing HBr", "what_changes": "the molecule HY", "about": "These values are gathered from the members' own records, and the series may have further members that aren't given here. A pair of members is compared in the methods that have both. The methods disagree on it if two put it in opposite orders, each by more than any stated margin, and it's otherwise too close to tell if one is within that margin. Signs are counted likewise. A percentage is null where the mean size is within the margin. Agreement between methods doesn't show that they're right.", "quantities": [{"quantity": "the adsorption energy, in eV", "methods_and_checks": ["Plane-wave PAW DFT on slabs in VASP 6.6.1, with no zero-point terms. A learned potential proposed the structures, r²SCAN+rVV10 converged them, and any other method is a single point on those. This sort of step missed our check against measurements. Against 4 measured apparent activation energies, of silanes with silica's OH and of water with Al–CH₃, with zero-point terms added, r²SCAN+rVV10 was off by 0.27 eV on average (31% of their mean size), and too low in 2. On the same structures the error was 0.26 eV (30%) in HSE06-D3(BJ), 0.28 eV (33%) in rev-vdW-DF2, 0.48 eV (56%) in RPBE. Of 5 differences over 0.3 eV between those cases, r²SCAN+rVV10 had the right sign in 3, and was off by 0.45 eV (55%) on average. One reference was measured in supercritical CO₂, and one is our slope through two measured rates. No barrier of a metal precursor, or on a nitride, was checked. As a rough test of energies, one molecule's ligand exchanges in r²SCAN+rVV10 released this share of a whole cycle's measured heat, which includes the film's condensation: 72% for Al₂O₃. These checks, and any counts of repeated searches, are from calculations in our DFT code, another code. On our DFT code's structures for 81 cases, VASP's barriers and energies differed from that code's by a mean 0.016 eV in r²SCAN+rVV10 (1.4% of their mean size), by 0.009 eV or less in HSE06-D3(BJ) and RPBE (under 1%), and by 0.031 eV in rev-vdW-DF2 (3%). In the 38 quickest of 64 cases that were repeated whole, r²SCAN+rVV10's values differed by a median 0.013 eV (1%). But three of those searches ended with another path or site, and had values up to fourfold, or 1.5 eV, apart. RPBE has no dispersion term, so can put a state that dispersion binds, as it does a large adsorbed molecule, far too high. The methods' agreement is therefore also counted without it. A value “on a cluster” is a hybrid's on the slab, corrected to the named method on a cluster that is cut from it, and so isn't independent of that hybrid's."], "members": [{"member": "H₂O", "note": "Its own record lists a doubt. In its adsorbed state a bond of the surface's own has already changed.", "r²SCAN+rVV10": -1.1, "CCSD(T) on a cluster": -1.02, "HSE06-D3(BJ)": -1.06, "rev-vdW-DF2": -0.99, "RPBE": -0.8, "ωB97M-V on a cluster": -1.05}, {"member": "NH₃", "note": "Its own record lists a doubt. In its adsorbed state a bond of the surface's own has already changed.", "r²SCAN+rVV10": -1.22, "CCSD(T) on a cluster": -1.18, "HSE06-D3(BJ)": -1.25, "rev-vdW-DF2": -1.15, "RPBE": -1.05, "ωB97M-V on a cluster": -1.2}], "agreement": {"margin": 0.03, "all methods but CCSD(T) on a cluster and RPBE and ωB97M-V on a cluster": {"on_each_member's_sign": {"agree": 2, "disagree": 0}, "on_each_pair's_order": {"agree": 1, "disagree": 0}}, "all methods": {"on_each_member's_sign": {"agree": 2, "disagree": 0}, "on_each_pair's_order": {"agree": 1, "disagree": 0}}, "HSE06-D3(BJ) against r²SCAN+rVV10": {"on_each_member's_sign": {"agree": 2, "disagree": 0}, "on_each_pair's_order": {"agree": 1, "disagree": 0}, "mean_difference": 0.005, "mean_absolute_difference_as_percent_of_the_mean_size": 3.0, "mean_absolute_difference_in_changes_between_members_as_percent_of_their_mean_size": 58.3}, "rev-vdW-DF2 against r²SCAN+rVV10": {"on_each_member's_sign": {"agree": 2, "disagree": 0}, "on_each_pair's_order": {"agree": 1, "disagree": 0}, "mean_difference": 0.09, "mean_absolute_difference_as_percent_of_the_mean_size": 7.8, "mean_absolute_difference_in_changes_between_members_as_percent_of_their_mean_size": 33.3}, "CCSD(T) on a cluster against r²SCAN+rVV10": {"on_each_member's_sign": {"agree": 2, "disagree": 0}, "on_each_pair's_order": {"agree": 1, "disagree": 0}, "mean_difference": 0.06, "mean_absolute_difference_as_percent_of_the_mean_size": 5.2, "mean_absolute_difference_in_changes_between_members_as_percent_of_their_mean_size": 33.3}, "RPBE against r²SCAN+rVV10": {"on_each_member's_sign": {"agree": 2, "disagree": 0}, "on_each_pair's_order": {"agree": 1, "disagree": 0}, "mean_difference": 0.235, "mean_absolute_difference_as_percent_of_the_mean_size": 20.3, "mean_absolute_difference_in_changes_between_members_as_percent_of_their_mean_size": 108.3}, "ωB97M-V on a cluster against r²SCAN+rVV10": {"on_each_member's_sign": {"agree": 2, "disagree": 0}, "on_each_pair's_order": {"agree": 1, "disagree": 0}, "mean_difference": 0.035, "mean_absolute_difference_as_percent_of_the_mean_size": 3.0, "mean_absolute_difference_in_changes_between_members_as_percent_of_their_mean_size": 25.0}}}, {"quantity": "the reaction energy, in eV", "methods_and_checks": ["Plane-wave PAW DFT on slabs in VASP 6.6.1, with no zero-point terms. A learned potential proposed the structures, r²SCAN+rVV10 converged them, and any other method is a single point on those. This sort of step missed our check against measurements. Against 4 measured apparent activation energies, of silanes with silica's OH and of water with Al–CH₃, with zero-point terms added, r²SCAN+rVV10 was off by 0.27 eV on average (31% of their mean size), and too low in 2. On the same structures the error was 0.26 eV (30%) in HSE06-D3(BJ), 0.28 eV (33%) in rev-vdW-DF2, 0.48 eV (56%) in RPBE. Of 5 differences over 0.3 eV between those cases, r²SCAN+rVV10 had the right sign in 3, and was off by 0.45 eV (55%) on average. One reference was measured in supercritical CO₂, and one is our slope through two measured rates. No barrier of a metal precursor, or on a nitride, was checked. As a rough test of energies, one molecule's ligand exchanges in r²SCAN+rVV10 released this share of a whole cycle's measured heat, which includes the film's condensation: 72% for Al₂O₃. These checks, and any counts of repeated searches, are from calculations in our DFT code, another code. On our DFT code's structures for 81 cases, VASP's barriers and energies differed from that code's by a mean 0.016 eV in r²SCAN+rVV10 (1.4% of their mean size), by 0.009 eV or less in HSE06-D3(BJ) and RPBE (under 1%), and by 0.031 eV in rev-vdW-DF2 (3%). In the 38 quickest of 64 cases that were repeated whole, r²SCAN+rVV10's values differed by a median 0.013 eV (1%). But three of those searches ended with another path or site, and had values up to fourfold, or 1.5 eV, apart. RPBE has no dispersion term, so can put a state that dispersion binds, as it does a large adsorbed molecule, far too high. The methods' agreement is therefore also counted without it. A value “on a cluster” is a hybrid's on the slab, corrected to the named method on a cluster that is cut from it, and so isn't independent of that hybrid's."], "members": [{"member": "H₂O", "note": "Its own record lists a doubt.", "r²SCAN+rVV10": 0.07, "HSE06-D3(BJ)": 0.2, "rev-vdW-DF2": 0.08, "RPBE": 0.03}, {"member": "NH₃", "note": "Its own record lists a doubt.", "r²SCAN+rVV10": 0.69, "HSE06-D3(BJ)": 0.75, "rev-vdW-DF2": 0.64, "RPBE": 0.62}], "agreement": {"margin": 0.03, "all methods but RPBE": {"on_each_member's_sign": {"agree": 2, "disagree": 0}, "on_each_pair's_order": {"agree": 1, "disagree": 0}}, "all methods": {"on_each_member's_sign": {"agree": 1, "disagree": 0, "too_close_to_tell": 1}, "on_each_pair's_order": {"agree": 1, "disagree": 0}}, "HSE06-D3(BJ) against r²SCAN+rVV10": {"on_each_member's_sign": {"agree": 2, "disagree": 0}, "on_each_pair's_order": {"agree": 1, "disagree": 0}, "mean_difference": 0.095, "mean_absolute_difference_as_percent_of_the_mean_size": 25.0, "mean_absolute_difference_in_changes_between_members_as_percent_of_their_mean_size": 11.3}, "rev-vdW-DF2 against r²SCAN+rVV10": {"on_each_member's_sign": {"agree": 2, "disagree": 0}, "on_each_pair's_order": {"agree": 1, "disagree": 0}, "mean_difference": -0.02, "mean_absolute_difference_as_percent_of_the_mean_size": 7.9, "mean_absolute_difference_in_changes_between_members_as_percent_of_their_mean_size": 9.7}, "RPBE against r²SCAN+rVV10": {"on_each_member's_sign": {"agree": 1, "disagree": 0, "too_close_to_tell": 1}, "on_each_pair's_order": {"agree": 1, "disagree": 0}, "mean_difference": -0.055, "mean_absolute_difference_as_percent_of_the_mean_size": 14.5, "mean_absolute_difference_in_changes_between_members_as_percent_of_their_mean_size": 4.8}}}]}